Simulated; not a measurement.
{"formula": "BaAgTe2S4", "space_group": "I-42m", "property": "orbital make-up of the electronic states", "method": {"name": "r²SCAN+rVV10, with Löwdin's projections of the states", "program": "our DFT code", "known_error": "In our tests on 61 crystals, our DFT code and VASP agreed within 0.05 eV on a centre and 1 point on a share nine times in ten, but another choice of orbitals often changes a share by 10 to 60% of itself, and typically moves a centre by 0.1 eV, or by 0.3 for an early metal's d and 0.7 for a metal's p."}, "notes": ["Our DFT code projects the states on free atoms' orbitals, made orthogonal by Löwdin's method, and our own script averages over energy, so counts and shares are approximate.", "A shell's centre is the mean energy of the middle 80% of its filled states, over all its element's atoms, and its marks are the means around their 10% and 90% points. Its count includes its share of the bonds, so a formally empty shell has one too.", "Energies are from the Fermi level, and states are counted down to −12 eV, or −17 for Ba 5p, Te 5s, Te 5p and S 3p. A shell may have gaps between its marks, so its centre is a mean and needn't be a level. Weight in a distant band can pull a mark far out, and the centre too.", "Densities of states are of both spins, and are converged to about 5%, except beside narrow peaks and in dips. Those at the Fermi level are averaged over about 0.1 eV, so beside a steep edge they take in its tail.", "The rest of the states lies in shells that aren't named, such as most elements' outer s, or in no orbital, as between the atoms. Most metals' empty p shells aren't projected on, so their neighbours' counts and shares take in part of that weight.", "The empty d shell of Ba is projected on for the shares, and not for the counts.", "The d shell of Ba is wide enough to take in part of the neighbours' states, so its weight at the Fermi level can be too high.", "These states are calculated without spin–orbit coupling, which would split Ba 5p and Te 5p."], "values": {"filled_shells": {"Ag 4d": {"electrons_per_atom": 9.8, "centre_eV": -3.41, "lower_mark_eV": -4.5, "upper_mark_eV": -1.4}, "Ba 5p": {"electrons_per_atom": 6.0, "centre_eV": -12.65, "lower_mark_eV": -13.7, "upper_mark_eV": -12.1}, "Te 5s": {"electrons_per_atom": 1.9, "centre_eV": -11.38, "lower_mark_eV": -14.6, "upper_mark_eV": -4.6}, "Te 5p": {"electrons_per_atom": 3.5, "centre_eV": null, "lower_mark_eV": null, "upper_mark_eV": -0.6}, "S 3p": {"electrons_per_atom": 4.8, "centre_eV": -2.94, "lower_mark_eV": -6.1, "upper_mark_eV": -0.9}}, "states_at_the_fermi_level_per_eV_per_atom": 0.27, "mean_states_per_eV_per_atom_in_ranges_from_the_fermi_level": {"−1.5 to 0 eV": 0.64, "−0.3 to 0 eV": 0.31, "0 to 0.3 eV": 0.25, "0 to 1.5 eV": 0.23}, "shares_at_the_fermi_level_percent": {"Te 5p": 55, "S 3p": 33, "Ag 4d": 3, "Te 5s": 2, "Ba 5d": 1, "the rest": 6}, "states_at_the_fermi_level_per_eV_per_atom_of_its_element": {"Ag 4d": 0.059, "Ba 5d": 0.02, "Te 5s": 0.024, "Te 5p": 0.6, "S 3p": 0.18}}, "structure": {"cell": {"a": 7.23, "c": 7.657}, "sites": [["Ag", "2a", 0, 0, 0], ["Ba", "2b", 0, 0, 0.5], ["Te", "4d", 0, 0.5, 0.25], ["S", "8i", 0.209, 0.209, 0.1841]], "relaxed_in": "r²SCAN+rVV10", "starting_structure": "a calculated one from the Alexandria database"}, "ground_state": {"method": "r²SCAN+rVV10", "program": "our DFT code", "energy_above_hull_meV_per_atom": 84, "magnetic_order": "none"}, "notes_on_the_results": {"notes": ["Part of Te 5p lies far down, among the s bands, which pull its lower mark down to −9.4 eV, and can pull its centre too, which comes out at −3.76 eV, so neither is given as a value.", "Within 1.5 eV of the Fermi level the density of states, per eV and atom and averaged over about 0.1 eV, is highest (1.15) at −1.35 eV. It stays above half of that from −1.68 to −0.68 eV, which reaches beyond those 1.5 eV. Within 1.5 eV of the Fermi level it is lowest (0.18) at the upper end of that range."]}, "run_times": {"this_property": ["Our DFT code, r²SCAN+rVV10 single point with density of states, 2 runs (8 atoms, 7×7×7 k-mesh, 13×13×13 k-mesh for the density of states): 21 to 30 s each on 16 vCPUs (AMD EPYC).", "Of these, the runs added for the analysis of the shells (methods run: r²SCAN+rVV10) used 8.0 vCPU-minutes.", "Of these, the runs added for the analysis of the Fermi level (methods run: r²SCAN+rVV10) used 5.6 vCPU-minutes.", "A calculation may also rest on runs that weren't added for it."]}}